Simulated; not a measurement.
{"formula": "Ge2SeS", "space_group": "Pmc2_1", "property": "point defect", "of": {"defect": "Se on S's site"}, "method": {"name": "HSE06 supercell at one k-point, with the atoms held where r²SCAN+rVV10 left them after a search in PBEsol, and corrected for its size", "program": "VASP 6.6.1, with our DFT code for the band gap and the permittivities, and pydefect 0.10.1 for the correction", "known_error": "This sort of defect wasn't checked systematically, but donors' levels deeper than 0.1 eV were 0.3 eV from measured ones on average, and anion vacancies' 0.5 eV."}, "notes": ["Charges from +2 to −2 were calculated, in a supercell of 48 atoms whose images lie 9.7 Å apart. There, at one mean-value k-point, away from Γ, VASP relaxed 13 defect structures with PBEsol, and then, with r²SCAN+rVV10, the best at each charge that the defect held. A relaxation stops, often at its first step in the second functional, once it is predicted to gain under 4 meV more in the first or 8 meV in the second, and that gain is counted. One that runs out of steps may have up to 50 meV left. The size correction (after Kumagai and Oba) uses a static permittivity of 17 to 22 by axis.", "VASP then ran HSE06 on one of the defect's structures and on the perfect cell, with the atoms held. Those are the states that were stable in r²SCAN or might become so, and the hybrid hasn't tested any other charge. The valence-band top is the perfect cell's highest level, moved by r²SCAN's step from its k-point to the true top, and the gap of 1.6 eV is HSE06's by our DFT code.", "An electron that might trap itself beside it wasn't sought. Only the nearest neighbours are listed, so longer bonds may be left out.", "The remaining notes are on the crystal's structure and ground state.", "The gap in r²SCAN+rVV10 is typically 20 to 30% too narrow, by our tests."], "values": {"host_band_gap_eV": 1.55, "stable_charges": [0], "transition_levels": []}, "structure": {"cell": {"a": 3.703, "b": 4.499, "c": 10.748}, "sites": [["Ge", "2a", 0, 0.1086, 0], ["Ge", "2b", 0.5, 0.3558, 0.2485], ["Se", "2a", 0, 0.2617, 0.7685], ["S", "2b", 0.5, 0.2392, 0.4682]], "relaxed_in": "r²SCAN+rVV10", "starting_structure": "a calculated one from the Materials Project"}, "ground_state": {"method": "r²SCAN+rVV10", "program": "our DFT code", "energy_above_hull_meV_per_atom": 31, "magnetic_order": "none"}, "notes_on_the_results": {"notes": ["The defect is neutral at every Fermi level, with no level found in the gap. No positive state was found to be stable in the gap. No negative state was found to be stable in the gap.", "Counting from the valence-band top, the study from r²SCAN+rVV10's energies, in the same gap, has no level in the gap.", "At a charge of 0, it has 3 Ge at 2.54 to 2.57 Å, where S had 3 Ge at 2.42 to 2.45 Å."]}, "run_times": {"this_property": ["Our DFT code, r²SCAN single point, 2 runs (8 atoms): 10 s (60 k-points) and 10 s (210 k-points) on 4 vCPUs (Intel Xeon 6975P-C).", "Our DFT code, r²SCAN single point with band energies, 5 runs (8 atoms): from 6 s (60 k-points, bands at 10 k-points) to 17 s (60 k-points, bands at 84 k-points) on 4 vCPUs, summing to 50 s.", "Our DFT code, HSE06 single point with band energies (8 atoms, 96 k-points, bands at 4 k-points): 69 s on 16 vCPUs (AMD EPYC).", "Our DFT code, r²SCAN DFPT Γ-point phonons, permittivity and Born charges with their ground state (8 atoms, 120 k-points, 360-point k-mesh for the density and further k-points of its own for the field's response): 1.8 min on 16 vCPUs (AMD EPYC).", "pydefect, finite-size charge corrections, 12 runs: 2 s each on 4 vCPUs (AMD EPYC), summing to 24 s.", "Its runs, timed or not, include those on the perfect crystal, and the semilocal search for the defect's structures."]}}